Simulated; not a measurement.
{"formula": "Fe3Rh2Pd3", "space_group": "Pmmm", "property": "band gap", "method": {"name": "HSE06, without phonons or spin–orbit coupling", "program": "dft", "known_error": "In our tests HSE06 closed several narrow gaps, of up to 0.3 eV, and an optical one of 0.75 eV. A zero can also be false where the real crystal has a lower symmetry."}, "notes": ["The remaining notes are on the crystal's structure and ground state.", "r²SCAN puts the magnetic metals Cr, Fe and Co too low in energy beside many of their compounds, so one that has been made can seem unstable, most of all where that element is among its competing phases.", "r²SCAN can give a metal moments that are too large, or that the real one lacks, and can choose the wrong order."], "caution": "The crystal's structure or ground state is in some doubt; see the notes after the results.", "values": {"band_gap_eV": 0.0}, "structure": {"cell": {"a": 3.975, "b": 4, "c": 7.022}, "sites": [["Fe", "1a", 0, 0, 0], ["Fe", "1c", 0, 0, 0.5], ["Fe", "1f", 0.5, 0.5, 0], ["Rh", "2s", 0.5, 0, 0.2294], ["Pd", "1h", 0.5, 0.5, 0.5], ["Pd", "2r", 0, 0.5, 0.2395]], "relaxed_in": "r²SCAN", "starting_structure": "a calculated one from the Alexandria database"}, "ground_state": {"method": "r²SCAN", "program": "dft", "energy_above_hull_meV_per_atom": 79, "band_gap_eV": 0.0, "magnetic_order": "ferromagnetic"}, "notes_on_the_results": {"notes": ["Neither spin has a gap at the Fermi level in HSE06.", "The remaining notes are on the crystal's structure and ground state.", "The ground state leaves out spin–orbit coupling, which is strong on Rh, and can change or remove the moments, and with them the order and any gap."]}, "run_times": {"this_property": ["HSE06 single point with band energies (8 atoms, 128 k-points, bands at 9 k-points, spin-polarised): 2.0 min on 16 vCPUs (Intel Xeon).", "HSE06 single point (8 atoms, 128 k-points, spin-polarised): 55 s on 16 vCPUs (Intel Xeon).", "Together these used 46 vCPU-minutes."]}}